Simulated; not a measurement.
{"material": "amorphous SiO₂/largely crystalline HfO₂ with an oxide layer of 50% Eu and 50% Lu, at 10.9×10¹⁴ cations/cm²", "family": "thinner and thicker dipole layers between amorphous silica and largely crystalline hafnia", "design": {"dopant": "Eu", "codopant": "Lu", "share": 50, "cations": 12}, "added_cations_1e14_per_cm2": {"Eu": 5.44, "Lu": 5.44}, "method": "Learned potentials made this structure. NEP89 quenched the two films, and PET-MAD relaxed them, and then, with every mass set to 25 u, melted the middle of the stack at 5000 K, held it at 3200 K for 4.5 ps, cooled it to 1400 K in 9 ps and then to 100 K, and relaxed it. r²SCAN in VASP at 420 eV (PAW, Γ point, dipole correction) then relaxed it for up to 12 steps, towards 0.12 eV/Å. Atoms tagged 0 stayed where the potentials put them, and those tagged 2 moved as one body. A threshold shift is the vacuum step of a blank, which is the same stack with a layer of HfO₂, less this stack's. The learned potential is poor for open 4f shells, so it melted Y in place of Eu, and only the DFT relaxation tells the two apart. There Eu is trivalent, with its 4f electrons held in the core, so their levels are left out of the gap. Our DFT code has no PAW file of Eu, Gd or Yb with 4f in the core, so VASP calculated these cells. The undoped ones are our DFT code's. The blank's layer has as many cations as this one. What HSE06 adds to the blank is taken from a blank with eight. No cell was tested for whether bonds still join the silica to the hafnia.", "check_against_measurements": "At this dose the method failed its check. With La, Al and Y, mean shifts from the blank were 0.37 V off, where predicting no shift gives 0.29, though the three came out in the measured order. From the stack with no layer, which wasn't the check's zero, they were 0.20 V off. The measured values were interpolated or scaled from other doses, and the other elements and quantities are unchecked at this one. No measured shift was compared for Eu. No measured shift was compared for Lu.", "limits": "There is no silicon channel, gate metal or fixed charge, and the layer was put at the interface by hand. The potentials have no explicit long-range electrostatics. PET-MAD's energies favour large dipoles more than r²SCAN's do, so it probably exaggerates differences between layers. The slab's free faces can set its gap. The melt's height is fixed by an assumed volume for each oxide, which the added thickness mostly repeats.", "note": "This is one small glass. Its step scatters from glass to glass by 0.6 to 1.2 V, depending on the layer, so only the mean of many is a prediction. A state's shares are of its weight inside VASP's PAW spheres, and another division would give other shares.", "zero_of_the_shifts": "The blank only adds HfO₂ to HfO₂, which should shift nothing, yet its vacuum step lies 0.41 ± 0.05 V from that of the stack with no layer, for an unknown cause. So the zero of these shifts is unsure by about that much, and those from the blank were mostly more negative than the measured ones.", "threshold_shift_of_all_cells_V": {"mean": -0.545, "standard_error": 0.083, "cells": 128, "mean_from_the_stack_with_no_layer": -0.135}, "r2SCAN": {"vacuum_step_hafnia_less_silica_eV": -1.219, "slab_gap_eV": 3.717, "highest_filled_state_shares": {"Si": 0.0, "O": 0.9, "Hf": 0.0, "Lu": 0.04, "Eu": 0.05}, "lowest_empty_state_shares": {"Si": 0.0, "O": 0.15, "Hf": 0.85, "Lu": 0.0, "Eu": 0.0}, "threshold_shift_V": -0.234, "largest_force_left_eV_per_angstrom": 0.221, "dopants": {"Eu": {"effective_coordination_number": 5.41, "oxygen_bond_angstrom": 2.313, "share_of_its_oxygens_on_Si": 0.48, "share_of_its_oxygens_on_Hf": 0.38}, "Lu": {"effective_coordination_number": 5.77, "oxygen_bond_angstrom": 2.225, "share_of_its_oxygens_on_Si": 0.37, "share_of_its_oxygens_on_Hf": 0.47}}, "Si_O_Si_bridges": 42, "oxygens_on_one_Si": 13, "O_O_bonds": 0}, "structure_from_the_learned_potentials": {"cell_angstrom": [10.5, 10.5, 31.0], "elements": "Si O O O O Si O Si O O O O O O O O Si O O O O Si Si O Si Si Si Si O O O O O O O O O Si O O O Si Si O O O Si O Si Si Si Si O O Si O O O O O O O Si Si O O Si Si O Si O O O O O O O Hf O O O O O O Hf Hf Hf Hf Hf Hf Hf O O Hf Hf Hf Hf Hf Hf Hf Hf Hf Hf O O O O O Hf O O O Hf O O Hf O O O O O O O O O O O O O Hf O O Hf O O O O O Hf O O O O O O O O Lu Eu Eu Lu O Lu Lu Eu O Eu O O O O O Lu O O O O O O Eu O O Eu Lu", "tags": "000001100110010111111111100010001000000110111110011101001001010011111110221112121112121112222121111112212212211121221112221222122211222211122112111111111111111111111111111111", "positions_angstrom": [[9.438, 1.567, 7.594], [3.667, 6.087, 7.754], [10.252, 8.343, 5.974], [7.912, 2.169, 7.747], [0.241, 3.894, 8.875], [10.434, 9.038, 12.143], [7.215, 7.54, 19.314], [0.986, 3.529, 7.502], [6.335, 0.138, 7.509], [6.357, 7.158, 12.492], [4.768, 1.305, 11.633], [3.45, 8.221, 9.277], [4.907, 9.695, 5.617], [1.254, 2.194, 10.94], [9.073, 8.654, 8.473], [3.576, 3.442, 10.73], [9.41, 9.924, 14.973], [6.788, 0.032, 12.735], [8.452, 8.778, 15.718], [4.346, 10.139, 13.618], [1.336, 8.471, 12.739], [6.053, 7.719, 11.038], [7.55, 1.315, 13.374], [8.776, 0.728, 14.206], [10.121, 4.894, 9.984], [6.342, 1.71, 7.864], [2.511, 9.424, 8.687], [1.383, 8.343, 6.177], [9.385, 9.006, 13.392], [2.467, 2.821, 7.624], [5.47, 8.047, 7.557], [5.261, 2.635, 7.048], [8.156, 2.296, 12.24], [9.355, 0.16, 6.814], [1.267, 4.969, 6.828], [10.402, 2.577, 6.738], [9.43, 6.233, 9.214], [3.481, 10.419, 6.029], [10.253, 1.352, 8.988], [1.837, 10.367, 9.784], [5.317, 6.738, 9.904], [2.72, 5.62, 6.507], [8.494, 1.769, 16.793], [8.859, 4.339, 10.839], [5.74, 2.029, 9.369], [5.232, 9.148, 11.197], [2.045, 3.529, 11.36], [7.583, 8.795, 6.228], [6.082, 9.27, 6.693], [5.06, 2.626, 10.733], [5.231, 10.368, 12.279], [8.961, 7.699, 9.753], [2.229, 6.995, 5.743], [10.387, 10.496, 11.408], [9.071, 9.065, 6.885], [2.196, 9.582, 5.458], [1.024, 4.877, 11.007], [1.453, 8.596, 7.783], [3.56, 4.339, 5.841], [7.486, 7.957, 10.291], [3.37, 10.364, 7.669], [9.957, 7.946, 11.022], [4.518, 7.212, 8.566], [3.714, 2.834, 6.528], [2.126, 3.707, 13.002], [2.948, 10.296, 16.456], [2.106, 2.62, 14.368], [7.71, 3.822, 11.902], [2.058, 5.135, 17.872], [0.643, 0.861, 10.266], [6.171, 3.681, 11.319], [3.457, 1.497, 5.598], [0.256, 9.75, 23.515], [3.761, 1.976, 23.723], [9.479, 8.734, 18.328], [3.604, 2.43, 14.982], [5.609, 8.44, 21.767], [7.259, 0.504, 25.104], [5.536, 3.286, 21.993], [7.255, 9.75, 23.517], [3.803, 3.079, 19.86], [8.78, 5.611, 20.969], [2.009, 3.644, 21.758], [5.507, 6.91, 25.535], [7.242, 4.309, 21.398], [3.759, 0.502, 25.102], [9.023, 1.882, 20.166], [7.128, 9.953, 21.333], [2.247, 6.717, 19.028], [2.007, 8.341, 24.0], [9.008, 3.094, 24.019], [9.006, 4.468, 25.488], [2.009, 1.654, 25.539], [9.187, 7.173, 19.628], [5.508, 8.34, 23.999], [0.238, 9.935, 21.474], [3.871, 9.309, 18.016], [1.999, 2.088, 19.992], [5.271, 7.358, 20.025], [3.958, 4.385, 21.374], [3.56, 9.969, 21.34], [7.257, 5.76, 25.114], [3.757, 5.761, 25.113], [7.246, 2.94, 19.949], [9.007, 6.909, 25.534], [5.506, 9.715, 25.466], [9.249, 2.22, 18.167], [2.005, 4.468, 25.488], [5.509, 3.092, 24.02], [3.476, 6.067, 20.487], [4.889, 4.725, 16.077], [0.214, 3.362, 19.904], [0.257, 5.76, 25.112], [2.021, 0.797, 21.628], [3.756, 4.5, 23.534], [0.258, 0.504, 25.102], [1.874, 8.741, 21.92], [5.825, 5.581, 20.854], [4.749, 1.94, 17.456], [0.256, 4.502, 23.533], [5.507, 4.469, 25.488], [7.258, 4.502, 23.533], [0.283, 0.588, 19.763], [0.258, 1.979, 23.724], [9.01, 9.713, 25.467], [2.006, 6.91, 25.533], [5.448, 0.53, 21.396], [3.758, 7.224, 23.718], [0.257, 7.223, 23.716], [9.008, 8.339, 24.0], [9.077, 3.261, 21.891], [7.675, 0.354, 19.592], [2.01, 3.093, 24.019], [9.009, 1.652, 25.541], [7.257, 7.223, 23.716], [7.26, 1.978, 23.725], [0.67, 6.371, 20.331], [7.115, 0.936, 16.937], [0.124, 4.702, 21.383], [5.51, 1.653, 25.542], [2.009, 9.715, 25.468], [8.493, 3.231, 16.084], [9.202, 8.506, 21.404], [3.753, 9.749, 23.514], [1.545, 1.166, 14.016], [6.91, 6.339, 15.411], [5.382, 9.147, 16.56], [10.274, 7.582, 16.588], [0.124, 3.947, 17.424], [5.09, 0.823, 15.623], [7.357, 9.379, 17.772], [4.285, 7.175, 18.082], [5.535, 1.538, 19.356], [3.379, 3.467, 16.912], [1.512, 6.287, 13.652], [3.466, 8.474, 19.973], [0.908, 0.095, 17.525], [5.6, 9.566, 19.127], [0.44, 9.399, 15.451], [1.399, 3.599, 15.504], [8.951, 0.556, 21.757], [6.499, 2.112, 14.329], [2.362, 9.66, 14.37], [9.581, 0.59, 16.376], [3.291, 0.445, 19.411], [7.732, 4.75, 13.227], [10.228, 6.468, 14.719], [1.708, 8.364, 17.933], [2.913, 7.33, 14.804], [8.085, 7.039, 13.834], [9.755, 6.016, 17.996], [1.653, 2.215, 17.964], [4.84, 6.882, 15.898], [6.79, 4.191, 15.172]]}, "structure_after_r2SCAN": {"cell_angstrom": [10.5, 10.5, 31.0], "elements": "Si O O O O Si O Si O O O O O O O O Si O O O O Si Si O Si Si Si Si O O O O O O O O O Si O O O Si Si O O O Si O Si Si Si Si O O Si O O O O O O O Si Si O O Si Si O Si O O O O O O O Hf O O O O O O Hf Hf Hf Hf Hf Hf Hf O O Hf Hf Hf Hf Hf Hf Hf Hf Hf Hf O O O O O Hf O O O Hf O O Hf O O O O O O O O O O O O O Hf O O Hf O O O O O Hf O O O O O O O O Lu Eu Eu Lu O Lu Lu Eu O Eu O O O O O Lu O O O O O O Eu O O Eu Lu", "tags": "000001100110010111111111100010001000000110111110011101001001010011111110221112121112121112222121111112212212211121221112221222122211222211122112111111111111111111111111111111", "positions_angstrom": [[9.438, 1.567, 7.594], [3.667, 6.087, 7.754], [10.252, 8.343, 5.974], [7.912, 2.169, 7.747], [0.241, 3.894, 8.875], [10.54, 9.055, 12.014], [7.338, 7.473, 19.065], [0.986, 3.529, 7.502], [6.335, 0.138, 7.509], [6.156, 7.155, 12.538], [4.75, 1.317, 11.558], [3.45, 8.221, 9.277], [4.907, 9.695, 5.617], [1.3, 2.229, 10.854], [9.073, 8.654, 8.473], [3.615, 3.472, 10.58], [9.521, 9.888, 14.767], [6.838, 0.024, 12.537], [8.574, 8.745, 15.543], [4.423, 10.054, 13.448], [1.464, 8.515, 12.542], [6.038, 7.688, 11.039], [7.638, 1.288, 13.164], [8.851, 0.673, 13.98], [10.148, 4.918, 9.957], [6.342, 1.71, 7.864], [2.511, 9.424, 8.687], [1.383, 8.343, 6.177], [9.483, 8.962, 13.241], [2.467, 2.821, 7.624], [5.47, 8.047, 7.557], [5.261, 2.635, 7.048], [8.22, 2.262, 12.014], [9.355, 0.16, 6.814], [1.267, 4.969, 6.828], [10.402, 2.577, 6.738], [9.43, 6.233, 9.214], [3.481, 10.419, 6.029], [10.253, 1.352, 8.988], [1.856, 10.38, 9.774], [5.339, 6.718, 9.88], [2.72, 5.62, 6.507], [8.628, 1.684, 16.534], [8.889, 4.367, 10.787], [5.766, 2.002, 9.353], [5.296, 9.16, 11.02], [2.105, 3.552, 11.245], [7.583, 8.795, 6.228], [6.082, 9.27, 6.693], [5.071, 2.642, 10.673], [5.274, 10.365, 12.115], [8.989, 7.69, 9.744], [2.229, 6.995, 5.743], [10.394, 10.532, 11.356], [9.071, 9.065, 6.885], [2.196, 9.582, 5.458], [1.073, 4.915, 10.952], [1.453, 8.596, 7.783], [3.56, 4.339, 5.841], [7.568, 7.829, 10.453], [3.37, 10.364, 7.669], [10.089, 7.961, 10.9], [4.518, 7.212, 8.566], [3.714, 2.834, 6.528], [2.253, 3.693, 12.867], [3.108, 10.227, 16.219], [2.219, 2.564, 14.184], [7.736, 3.793, 11.79], [2.224, 5.057, 17.633], [0.67, 0.889, 10.236], [6.187, 3.695, 11.24], [3.457, 1.497, 5.598], [0.371, 9.63, 23.16], [3.875, 1.857, 23.368], [9.603, 8.682, 18.119], [3.707, 2.39, 14.806], [5.728, 8.304, 21.456], [7.374, 0.384, 24.749], [5.661, 3.178, 21.651], [7.37, 9.63, 23.162], [3.927, 2.974, 19.574], [8.897, 5.497, 20.648], [2.129, 3.543, 21.428], [5.622, 6.791, 25.18], [7.357, 4.214, 21.058], [3.873, 0.383, 24.748], [9.128, 1.77, 19.882], [7.211, 9.816, 21.003], [2.351, 6.642, 18.764], [2.122, 8.222, 23.645], [9.123, 2.975, 23.664], [9.121, 4.349, 25.134], [2.124, 1.534, 25.184], [9.295, 7.101, 19.378], [5.623, 8.221, 23.644], [0.344, 9.834, 21.159], [3.998, 9.213, 17.764], [2.112, 2.017, 19.73], [5.379, 7.245, 19.713], [4.088, 4.293, 21.05], [3.66, 9.874, 21.019], [7.372, 5.641, 24.759], [3.872, 5.641, 24.759], [7.37, 2.859, 19.616], [9.122, 6.79, 25.18], [5.621, 9.595, 25.112], [9.391, 2.093, 17.909], [2.12, 4.349, 25.133], [5.624, 2.973, 23.665], [3.609, 5.964, 20.169], [4.981, 4.681, 15.858], [0.329, 3.274, 19.61], [0.372, 5.64, 24.758], [2.139, 0.696, 21.346], [3.87, 4.381, 23.18], [0.373, 0.384, 24.748], [1.971, 8.637, 21.579], [5.934, 5.45, 20.496], [4.952, 1.966, 17.244], [0.371, 4.382, 23.178], [5.622, 4.349, 25.133], [7.373, 4.383, 23.178], [0.406, 0.548, 19.518], [0.373, 1.859, 23.369], [9.125, 9.594, 25.113], [2.121, 6.79, 25.178], [5.553, 0.406, 21.103], [3.873, 7.105, 23.363], [0.371, 7.104, 23.361], [9.123, 8.22, 23.645], [9.178, 3.152, 21.562], [7.759, 0.276, 19.31], [2.124, 2.973, 23.665], [9.123, 1.533, 25.186], [7.372, 7.104, 23.362], [7.374, 1.859, 23.37], [0.79, 6.282, 20.068], [7.282, 0.81, 16.66], [0.232, 4.604, 21.061], [5.625, 1.534, 25.187], [2.124, 9.596, 25.113], [8.585, 3.159, 15.864], [9.303, 8.386, 21.156], [3.868, 9.629, 23.16], [1.665, 1.117, 13.792], [7.101, 6.244, 15.311], [5.543, 9.074, 16.35], [10.397, 7.558, 16.367], [0.216, 3.906, 17.145], [5.231, 0.763, 15.41], [7.469, 9.299, 17.546], [4.407, 7.103, 17.799], [5.654, 1.496, 19.131], [3.51, 3.416, 16.713], [1.621, 6.232, 13.4], [3.571, 8.358, 19.687], [1.05, 0.049, 17.306], [5.71, 9.45, 18.896], [0.561, 9.336, 15.218], [1.495, 3.537, 15.297], [9.059, 0.431, 21.443], [6.607, 2.126, 14.1], [2.466, 9.601, 14.182], [9.747, 0.558, 16.081], [3.387, 0.339, 19.126], [7.765, 4.708, 13.115], [10.337, 6.438, 14.523], [1.831, 8.269, 17.65], [2.959, 7.366, 14.587], [8.162, 6.994, 13.657], [9.913, 6.006, 17.758], [1.826, 2.173, 17.721], [4.964, 6.869, 15.558], [6.875, 4.135, 15.032]]}, "run_times": ["melt and quench of 2 cells with the learned potential PET-MAD, 64 runs (174 atoms): 2,977 to 5,186 s each on 4 vCPUs (AMD EPYC, Intel Xeon).", "r²SCAN relaxation in VASP, 128 runs (174 atoms): 2,202 to 7,858 s each on 16 vCPUs (AMD EPYC, Intel Xeon).", "HSE06 single point in VASP, 4 runs (174 atoms): 1,638 to 2,605 s each on 16 vCPUs (AMD EPYC, Intel Xeon)."]}